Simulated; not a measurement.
{"formula": "Cd2GeSiP4", "space_group": "I-4", "property": "point defect", "of": {"defect": "Si on Ge's site"}, "method": {"name": "HSE06 supercell at one k-point, with the atoms held where r²SCAN left them after a search in PBEsol, and corrected for its size", "program": "VASP 6.6.1, with our DFT code for the band gap and the permittivities, and pydefect 0.10.1 for the correction", "known_error": "This sort of defect wasn't checked systematically, but donors' levels deeper than 0.1 eV were 0.3 eV from measured ones on average, and anion vacancies' 0.5 eV."}, "notes": ["Charges from +2 to −2 were calculated, in a supercell of 48 atoms whose images lie 10.5 Å apart. There, at one mean-value k-point, away from Γ, VASP relaxed 17 defect structures with PBEsol, and then, with r²SCAN, the best at each charge that the defect held. A relaxation stops, often at its first step in the second functional, once it is predicted to gain under 4 meV more in the first or 8 meV in the second, and that gain is counted. One that runs out of steps may have up to 50 meV left. The size correction (after Kumagai and Oba) uses a static permittivity of 12.5 to 12.8 by axis.", "VASP then ran HSE06 on one of the defect's structures and on the perfect cell, with the atoms held. Those are the states that were stable in r²SCAN or might become so, and the hybrid hasn't tested any other charge. The valence-band top is the perfect cell's highest level, moved by r²SCAN's step from its k-point to the true top, and the gap of 2.1 eV is HSE06's by our DFT code.", "An electron that might trap itself beside it wasn't sought. Only the nearest neighbours are listed, so longer bonds may be left out.", "The remaining notes are on the crystal's structure and ground state.", "The gap in r²SCAN is typically 20 to 30% too narrow, by our tests."], "structure": {"cell": {"a": 5.728, "c": 10.65}, "sites": [["Cd", "2a", 0, 0, 0], ["Cd", "2c", 0, 0.5, 0.25], ["Ge", "2b", 0, 0, 0.5], ["Si", "2d", 0, 0.5, 0.75], ["P", "8g", 0.2101, 0.2561, 0.628]], "relaxed_in": "r²SCAN", "starting_structure": "a calculated one from the Open Quantum Materials Database"}, "values": {"host_band_gap_eV": 2.08, "stable_charges": [0], "transition_levels": []}, "ground_state": {"method": "r²SCAN", "program": "our DFT code", "energy_above_hull_meV_per_atom": 0, "magnetic_order": "none"}, "notes_on_the_results": {"notes": ["The defect is neutral at every Fermi level, with no level found in the gap. No positive state was found to be stable in the gap. No negative state was found to be stable in the gap.", "Counting from the valence-band top, the study from r²SCAN's energies, in the same gap, has no level in the gap.", "At a charge of 0, it has 4 P at 2.26 Å, where Ge had 4 P at 2.34 Å."]}, "run_times": {"this_property": ["Our DFT code, r²SCAN single point (8 atoms, 4×4×4 k-mesh): 10 s on 4 vCPUs (AMD EPYC).", "Our DFT code, HSE06 single point with band energies (8 atoms, 4×4×4 k-mesh, bands at 1 k-point): 28 s on 16 vCPUs (AMD EPYC).", "Our DFT code, r²SCAN single point with band energies (8 atoms, 5×5×5 k-mesh, bands at 4 k-points): 7 s on 4 vCPUs (AMD EPYC).", "Our DFT code, r²SCAN DFPT Γ-point phonons, permittivity and Born charges with their ground state (8 atoms, 5×5×5 k-mesh, further k-points of its own for the field's response): 30 s on 16 vCPUs (AMD EPYC).", "pydefect, finite-size charge corrections, 15 runs: 2 to 3 s each on 4 vCPUs, summing to 38 s.", "Its runs, timed or not, include those on the perfect crystal, and the semilocal search for the defect's structures."]}}